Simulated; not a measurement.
{"formula": "Ba2SrTe3", "space_group": "P-3m1", "property": "Seebeck coefficient against doping and temperature", "of": {"carriers": "holes"}, "method": {"name": "Boltzmann equation at a constant relaxation time, on r²SCAN's bands with spin–orbit coupling and without rVV10", "program": "The DFT code and BoltzTraP2 26.3.1", "known_error": "In our only tests with gaps over 1 eV in r²SCAN, on three oxides and TiCoSb, whose gaps reach 2.2 eV, it fell short of all 14 measured coefficients, typically by a third. Our checks add no k-points between the lines that a note describes, so a value can occasionally be off by several times what they show, above all where many bands cross near an edge, as in a supercell."}, "notes": ["Each mass is that of one parabolic band with as many holes and the same conductivity or Seebeck coefficient.", "The values without an axis are for grains of all orientations side by side.", "While one sign of carrier conducts, the coefficient depends on how the relaxation time changes with energy, and not on its length. The second set of values has scattering in proportion to the density of states, which in doped crystals missed measurements by more, nearly always falling short, and sometimes had the wrong sign.", "The highest power factor is sought among the dopings of 10¹⁷ to 10²¹ per cm³ that give the coefficient the carriers' own sign, and leave the Fermi level within 0.5 eV of the gap.", "Doping only moves the Fermi level in the static crystal's bands, which is crude at 10²¹ per cm³. Phonon drag and polarons are left out, and whether the crystal can be so doped or so heated isn't calculated.", "The remaining notes are on the crystal's structure and ground state.", "The gap in r²SCAN+rVV10 is typically 20 to 30% too narrow, by our tests.", "With spin–orbit coupling a gap in r²SCAN+rVV10 is usually too narrow, so it needn't be nearer the real one than the gap without."], "values": {"net_doping_per_cm3": [1e+18, 1e+19, 1e+20, 1e+21], "seebeck_coefficient_microvolt_per_K": {"300 K": [474, 281, 114, 28], "600 K": [573, 376, 191, 65], "900 K": [634, 437, 246, 98]}, "seebeck_coefficient_with_scattering_by_density_of_states_microvolt_per_K": {"300 K": [407, 220, 71, -6], "600 K": [507, 311, 131, 5], "900 K": [562, 365, 175, 23]}, "seebeck_coefficient_by_axis_microvolt_per_K": {"a": {"300 K": [476, 282, 114, 33], "600 K": [574, 377, 192, 68], "900 K": [636, 438, 248, 101]}, "c": {"300 K": [null, 279, 115, 18], "600 K": [572, 375, 190, 58], "900 K": [631, 434, 242, 92]}}, "conductivity_over_relaxation_time_1e18_per_ohm_m_s": {"300 K": [0.05, 0.49, 4.6, 32], "600 K": [0.045, 0.44, 4.2, 30], "900 K": [0.039, 0.39, 3.8, 28]}, "conductivity_over_relaxation_time_by_axis_1e18_per_ohm_m_s": {"a": {"300 K": [0.049, 0.49, 4.6, 33], "600 K": [0.045, 0.44, 4.3, 31], "900 K": [0.04, 0.39, 3.8, 29]}, "c": {"300 K": [null, 0.49, 4.6, 31], "600 K": [0.044, 0.44, 4.2, 29], "900 K": [0.039, 0.39, 3.7, 26]}}, "undoped_seebeck_coefficient_microvolt_per_K": {"900 K": -318}, "undoped_seebeck_coefficient_with_scattering_by_density_of_states_microvolt_per_K": {"900 K": -327}, "undoped_seebeck_coefficient_by_axis_microvolt_per_K": {"a": {"900 K": -320}, "c": {"900 K": -314}}, "undoped_conductivity_over_relaxation_time_1e18_per_ohm_m_s": {"900 K": 0.00022}, "undoped_conductivity_over_relaxation_time_by_axis_1e18_per_ohm_m_s": {"a": {"900 K": 0.00022}, "c": {"900 K": 0.00022}}, "undoped_carriers_of_each_sign_per_cm3": {"900 K": 2000000000000000.0}, "fermi_level_below_the_valence_band_top_eV": {"300 K": [-0.07, -0.01, 0.09, 0.32], "600 K": [-0.21, -0.09, 0.05, 0.31], "900 K": [-0.37, -0.19, 0.0, 0.28]}, "conductivity_mass_in_electron_masses": {"300 K": [0.57, 0.57, 0.61, 0.87], "600 K": [0.63, 0.63, 0.66, 0.93], "900 K": [0.72, 0.72, 0.75, 1.0]}, "seebeck_mass_in_electron_masses": {"300 K": [0.86, 0.87, 0.91, 0.93], "600 K": [0.93, 0.93, 0.96, 1.1], "900 K": [0.99, 0.99, 1.0, 1.2]}, "highest_power_factor_over_relaxation_time_1e10_W_per_m_K2_s": {"300 K": 6.1, "600 K": 17, "900 K": 29}, "doping_at_that_power_factor_per_cm3": {"300 K": 8e+19, "600 K": 2e+20, "900 K": 4e+20}, "seebeck_coefficient_at_that_power_factor_microvolt_per_K": {"300 K": 128, "600 K": 134, "900 K": 143}, "gap_of_these_bands_eV": 1.71}, "structure": {"cell": {"a": 4.876, "c": 11.961}, "sites": [["Ba", "2d", "1/3", "2/3", 0.3277], ["Sr", "1a", 0, 0, 0], ["Te", "1b", 0, 0, 0.5], ["Te", "2d", "1/3", "2/3", 0.8446]], "relaxed_in": "r²SCAN+rVV10", "starting_structure": "a calculated one from the Open Quantum Materials Database"}, "ground_state": {"method": "r²SCAN+rVV10", "program": "dft", "energy_above_hull_meV_per_atom": 6, "magnetic_order": "none"}, "notes_on_the_results": {"notes": ["The bands have a gap of 1.71 eV, against a gap of 1.97 eV without spin–orbit coupling.", "Within 0.3 eV of their top, the valence bands have maxima at Γ (one valley) and at Γ (one valley, 0.01 eV lower).", "The sums count the calculated bands' states within 1.2 eV of the band edges, with BoltzTraP2's limit on the Fermi function's argument (fd._FD_XMAX) set to 60. For the second set, our script finds the mean squared velocity at each energy in bins of 0.005 meV, on up to eight randomly shifted k-meshes.", "BoltzTraP2 interpolated the bands from 500 k-points that symmetry leaves distinct, and misses further points near the edges by about 1 meV. The crystal's lattice planes lie up to 12.0 Å apart, so each k-point near a band edge was put on a line of 12 across the zone, at right angles to those planes. As a check, the sums were repeated with lines of half as many, and with a Fourier series that is smoother from one line to the next, each time with other random shifts. That changes the given tables of Seebeck coefficients and conductivities by 5% or less, with a coefficient's size taken as at least 86 μV/K and at most 500. Any that it changes by over 5%, or doesn't give, is null, as is an axis's coefficient wherever its conductivity is. So is any mass or power factor that rests on one, or itself changes by over 10%, or whose best doping isn't settled.", "The undoped values hang on the gap, and the coefficient above all on the assumption that electrons and holes have the same relaxation time. At 900 K they hold only for a perfect crystal, since a real one's defects can outnumber so few carriers. At 300 and 600 K so few carriers cross the gap that they aren't given."]}, "run_times": {"this_property": ["r²SCAN single point, 2 runs (6 atoms): 5 s (50 k-points) and 9 s (243 k-points) on 4 vCPUs (AMD EPYC).", "r²SCAN single point with band energies, 2 runs (6 atoms, 50 k-points): 8 s (bands at 20 k-points) and 11 s (bands at 52 k-points) on 4 vCPUs (AMD EPYC).", "r²SCAN+SOC single point with band energies, 3 runs (6 atoms, 50 k-points): from 8 s (bands at 31 k-points) to 21 s (bands at 113 k-points) on 16 vCPUs (AMD EPYC), summing to 47 s.", "r²SCAN+SOC single point with band energies, 2 runs (6 atoms, 50 k-points, bands at 150 k-points): 1.7 to 3.2 min each on 4 vCPUs (Intel Xeon).", "BoltzTraP2, band interpolation and Boltzmann transport, 3 runs (6 atoms, 8 bands): from 13 s (401 irreducible k-points) to 14 s (500 irreducible k-points) on 4 vCPUs (AMD EPYC), summing to 40 s.", "BoltzTraP2, band interpolation and search for valleys (6 atoms, 8 bands, 206 irreducible k-points): 3 s on 4 vCPUs (AMD EPYC).", "Together these used 37 vCPU-minutes."]}}